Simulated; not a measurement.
{"formula": "Na2Sr3Br8", "space_group": "C2/m", "property": "spin–orbit splittings at the band edges", "method": {"name": "r²SCAN with spin–orbit coupling", "program": "dft", "known_error": "In our tests on 11 semiconductors with no atom heavier than tellurium, r²SCAN's split-off energies were typically 5% under the measured ones (in Carrier and Wei, arXiv:cond-mat/0403409), while its gaps are usually too narrow, and its spin splittings have had only one test against measurement (Sakano et al., arXiv:1205.3005)."}, "notes": ["The bands, and so the gap, were made self-consistent with spin–orbit coupling, with no atom moved.", "The crystal has an inversion, which with time reversal keeps every level twofold, so no band's spins are split.", "The remaining notes are on the crystal's structure and ground state.", "The gap of a halide in r²SCAN+rVV10 is typically 25 to 35% too narrow, by our tests."], "values": {"r²SCAN_gap_without_the_coupling_eV": 5.07, "r²SCAN_gap_with_the_coupling_eV": 4.97, "valence_top_at": "Γ", "conduction_bottom_at": "Γ", "valence_spin_splitting_meV": 0, "valence_spin_splitting_coefficient_α_eV_Å": 0, "conduction_spin_splitting_meV": 0, "conduction_spin_splitting_coefficient_α_eV_Å": 0}, "structure": {"cell": {"a": 13.548, "b": 8.78, "c": 7.669, "beta": 94.5}, "sites": [["Na", "4i", 0.2905, 0, 0.9674], ["Sr", "2a", 0, 0, 0], ["Sr", "4h", 0, 0.2531, 0.5], ["Br", "4i", 0.1235, 0, 0.3438], ["Br", "4i", 0.3804, 0, 0.6481], ["Br", "8j", 0.1322, 0.2315, 0.8425]], "relaxed_in": "r²SCAN+rVV10", "starting_structure": "a calculated one from the Alexandria database"}, "ground_state": {"method": "r²SCAN+rVV10", "program": "dft", "energy_above_hull_meV_per_atom": 72, "magnetic_order": "none"}, "notes_on_the_results": {"notes": ["Without the coupling, neither edge is a threefold level that lies clear of the other bands, so no split-off energy is given."]}, "run_times": {"this_property": ["r²SCAN single point, 2 runs (13 atoms): 10 s (24 k-points) and 31 s (90 k-points) on 4 vCPUs (Intel Xeon).", "r²SCAN single point with band energies (13 atoms, 24 k-points, bands at 76 k-points): 20 s on 16 vCPUs (Intel Xeon).", "r²SCAN single point with band energies (13 atoms, 24 k-points, bands at 5 k-points): 16 s on 4 vCPUs (Intel Xeon).", "r²SCAN+SOC single point with band energies (13 atoms, 24 k-points, with a search for the band edges over many further k-points): 19 s on 16 vCPUs (Intel Xeon).", "Together these used 14 vCPU-minutes."]}}